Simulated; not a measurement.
{"property": "capture of carriers at a defect's level", "host": "α-quartz SiO₂", "formula": "SiO2", "space_group": "P3_221", "defect": "a vacancy of O next to an interstitial H", "symbol": "v_O–H_i", "level": "(+3/+2)", "series": ["Capture at the levels of v_O–H_i in α-quartz SiO₂", "Capture at the (+3/+2) level of v_O in α-quartz SiO₂, alone and with a neighbouring defect", "Capture at the (+3/+2) level of H_i in α-quartz SiO₂, alone and with a neighbouring defect"], "method": "Every value is calculated by DFT, and not measured, in our plane-wave PAW DFT code. Each is under its method's name: the screened hybrid HSE06; DD-r²SCAN, which is r²SCAN with a share of 1/ε∞ = 0.417 of unscreened exact exchange; the middle-range hybrid HISS; or plain r²SCAN, whose gap is too narrow. The cell has 144 sites, on r²SCAN's lattice, with one mean-value k-point and smooth cutoffs centred on 510 eV (HSE06 and HISS) and 540 eV (DD-r²SCAN and r²SCAN). Each charge's start came from a search of many sites, shapes and spins in r²SCAN and HSE06, on an earlier build. HSE06 relaxed those starts. To find two states that a downhill path joins, one charge's structure is then given the other charge and relaxed. Each method relaxed both states at those spins, and followed each along the line through the minima, with closed shells kept unpolarised. Lower electronic states were searched for at both minima's structures, and not at the other points. The points take a looser SCF tolerance than the default, which moved a test's energy by under 0.2 meV. Where the carrier leaves its orbital on the defect, the difference of the two curves is extended as a straight line. Levels have Kumagai and Oba's correction (Phys. Rev. B 89, 195205), and count from that method's own band edges. The ions beyond the cell are added, as a second vibration that a point charge displaces, to the relaxation energies, Huang–Rhys factors, light, barriers and cross-sections. Cross-sections follow Alkauskas, Yan and Van de Walle (Phys. Rev. B 90, 075202), on each method's anharmonic curves. All take HSE06's electron–phonon coupling with the bands within 26 meV of the edge, uncorrected for the cell's charge, and a point charge's Sommerfeld factor at HSE06's harmonic mean mass. That analysis is by our own code. There is no spin–orbit coupling, dispersion term, vibrational entropy or narrowing of the gap by vibrations.", "lab_check": {"result": "This kind missed most of the marks that were set before it was compared with measurements. Only its levels passed. The figures are HSE06's, mostly for Si, Ge and GaN, and no gate oxide or silicon nitride was checked.", "levels": "Passed in HSE06 and DD-r²SCAN, and missed in the other two. 55 of 57 were found, and missed by 0.13 eV on average (10% of the gap), and by up to 0.67. DD-r²SCAN's missed by 0.13, HISS's by 0.18 and r²SCAN's by 0.28. Differences within a host missed by 0.14 eV, which is 90% of their mean size, though those over 0.2 eV had the right sign in 93% of pairs. The only three in oxides (Ga₂O₃ and ZnO) were all about 0.4 eV too shallow (34 to 71% of their depth). HSE06's gaps of GaN and AlN are 8% too narrow, and the other hybrids' 5 to 16% too wide. Oxides' gaps may be further off.", "relaxation_energies": "Missed. 20 were too large by 0.17 eV on average (53% of the measured mean), as an offset and not a factor, and the other hybrids' were larger still. In GaN about 0.07 eV of that comes from how the measured ones are defined. Changes within a host were good to 28%, and those over 0.1 eV had the right sign in 96% of pairs. Ten phonon energies were 37% too low, largely as they leave out the ions beyond the cell.", "light": "Missed. All 16 energies were too low, by 0.45 eV on average (17%; DD-r²SCAN's missed by 12% and HISS's by 11%) and by up to 1.3 in ZnO, though changes over 0.2 eV within a host all had the right sign. Ten widths in GaN were within 11% on average, but their order was unreliable.", "cross_sections": "Missed badly. 30 of 44 got a value. The 16 that release under three times their relaxation energy were off by a median factor of 10, and by up to 10⁵. The other 14 were off by a median factor of about 6,000, and by up to 10¹⁰ or more, nearly all too low, as were all 7 at attractive centres.", "barriers": "Missed. The cross-sections' own had a value for only 11, which missed by 0.02 eV on average, or as much as their size. Of the 16 classical barriers on the curves, 8 were under 0.1 eV, and the rest were 0.12 to 2.3 eV. So a high barrier or a small cross-section here doesn't show that the real capture is slow."}, "known_error": "A random sample, of 69 levels of 25 defects, was repeated in HSE06 in a cell about twice as large, at one k-point. In gaps over 2 eV the levels moved by 0.3% of the gap on average, the relaxation energies by 1.5% of their mean and the barriers by 5% of theirs. In narrower gaps those were 1.3%, 7% and 27%, the last mostly in a few cases. Cross-sections typically moved under twofold, but at worst by over 10⁵ (in Ge). By the later, fuller set of those repeats, about one in nine distances between the minima, and one in seven Huang–Rhys factors, moved by 10% or more. Searching 26 crossings in all coordinates changed their barriers by about 20% of their mean, and lowered 5 by over 0.1 eV. In a small cell, VASP's HSE06 repeated 172 sums of the two relaxation energies to 0.3% of their mean in the wider gaps, and to 0.5% in the narrower. In one more it ended in another electronic state, and was 55% higher. A barrier that rests on an extended curve is rough. Searching 61 defects again, with three times the random moves, found a lower state at 7 of their 183 stable charges (4%).", "definitions": "Q is the mass-weighted distance along the straight line from the higher charge's minimum (x = 0) to the lower's (x = 1). A charge's relaxation energy is its energy at the other's structure above its own minimum. Its phonon energy is from the cell's curvature along Q about that minimum, and its Huang–Rhys factor counts the phonons in its relaxation. A barrier on the curves is the least classical energy at which the two states meet, with the carrier at its band's edge. Tunnelling or a crossing off the line can make a real activation energy far lower, and a repulsive centre's field adds to it. Marcus's is (released − λ)²/4λ, for the mean relaxation energy λ, where the two are within twofold. A capture is inverted if it releases more than the final charge's relaxation energy. Light's energies are vertical ones, between the level and that band's edge. They're given where they lie in the gap and both charges keep the carrier on the defect, and don't show that it glows. A width is at half height, for a Gaussian. It takes one vibration along the line for all those in the cell, and so is narrower than they would give wherever soft and stiff ones both take part. A cross-section is for direct capture by many phonons alone, into one final structure, and is the coefficient over √(3kT/m), with the density-of-states mass. It leaves out capture through excited or hydrogen-like states, other vibrations, Auger capture and light, so a real one can be far larger. The carrier is taken to be in its band, though many oxides trap holes by themselves. A host's atom between the sites, with an empty site beside it, has sometimes just swung aside by about 1 Å, with its bonds whole. A small v is a vacancy.", "notes_with_values_in_HSE06_unless_they_name_another_method": ["Some of these results are doubtful; see the notes after them."], "band_gap_eV": {"HSE06": 7.82, "DD-r²SCAN": 10.58, "HISS": 8.97, "r²SCAN": 6.61}, "level_above_valence_band_eV": {"HSE06": 3.2, "DD-r²SCAN": 4.84, "HISS": 3.94, "r²SCAN": 2.28}, "distance_between_the_minima_u½Å": {"HSE06": 4.97, "DD-r²SCAN": 4.04, "HISS": 4.7, "r²SCAN": 5.0}, "longest_move_of_an_atom_Å": {"HSE06": 0.59, "DD-r²SCAN": 0.39, "HISS": 0.51, "r²SCAN": 0.58}, "part_of_each_relaxation_energy_from_ions_beyond_the_cell_eV": 0.33, "states": [{"charge": 3, "net_spin_μB": 0, "structure_in_HSE06": "One Si lies between the sites, with 4 O at 1.56 to 1.74 Å. One H lies between the sites, with 1 O at 1.00 Å. A 2-fold site of O is empty, 3.10 Å from the Si and 3.32 Å from the H. A 4-fold site of Si is empty, 1.49 Å from the Si and 2.42 Å from the H. The two empty sites are 1.62 Å apart. Those two atoms are 2.27 Å apart.", "relaxation_energy_eV": {"HSE06": 2.08, "DD-r²SCAN": 2.2, "HISS": 2.21, "r²SCAN": 1.99}, "phonon_energy_meV": {"HSE06": 28, "DD-r²SCAN": 32, "HISS": 29, "r²SCAN": 28}, "Huang_Rhys_factor": {"HSE06": 64.0, "DD-r²SCAN": 61.0, "HISS": 67.0, "r²SCAN": 62.0}}, {"charge": 2, "net_spin_μB": 1, "structure_in_HSE06": "One Si lies between the sites, with 4 O at 1.56 to 1.74 Å. One Si lies between the sites, with 3 O at 1.61 to 1.63 Å. One H lies between the sites, with 1 O at 0.98 Å. A 2-fold site of O is empty, 3.03 Å from the Si, 2.69 Å from the Si and 2.76 Å from the H. A 4-fold site of Si is empty, 4.43 Å from the Si, 1.10 Å from the Si and 3.91 Å from the H. A 4-fold site of Si is empty, 1.42 Å from the Si, 4.07 Å from the Si and 2.05 Å from the H.", "relaxation_energy_eV": {"HSE06": 2.38, "DD-r²SCAN": 2.65, "HISS": 2.64, "r²SCAN": 2.26}, "phonon_energy_meV": {"HSE06": 36, "DD-r²SCAN": 42, "HISS": 37, "r²SCAN": 35}, "Huang_Rhys_factor": {"HSE06": 60.0, "DD-r²SCAN": 58.0, "HISS": 64.0, "r²SCAN": 58.0}}], "electron_capture": {"reaction": "v_O–H_i(+3) + e⁻ → v_O–H_i(+2)", "centre": "attractive", "energy_released_eV": {"HSE06": 4.62, "DD-r²SCAN": 5.74, "HISS": 5.03, "r²SCAN": 4.33}, "barrier_rests_on_an_extended_curve_in": "HISS", "barrier_on_the_curves_eV": {"HSE06": "not found, as the level stops moving", "DD-r²SCAN": "not found, as the level stops moving", "r²SCAN": "not found, as the level stops moving"}, "Marcus's_barrier_eV": {"HSE06": 0.64, "DD-r²SCAN": 1.14, "HISS": 0.7, "r²SCAN": 0.57}, "emitted_light_eV": {"HSE06": 2.25, "DD-r²SCAN": 3.09, "HISS": 2.39, "r²SCAN": 2.07}, "absorbed_light_that_frees_the_carrier_eV": {"HSE06": 6.7, "DD-r²SCAN": 7.94, "HISS": 7.24, "r²SCAN": 6.32}, "doubts_on_the_cross_section": "An attractive centre often captures much faster through its hydrogen-like states.", "direct_multiphonon_cross_section_at_300_K_cm²": {"HISS": 2.4e-17}, "in_HSE06": {"coupling_eV_per_u½Å": 0.059, "coupling_taken_at": "v_O–H_i(+2)", "Sommerfeld_factor_at_300_K": 76.0}}, "hole_capture": {"reaction": "v_O–H_i(+2) + h⁺ → v_O–H_i(+3)", "centre": "repulsive", "energy_released_eV": {"HSE06": 3.2, "DD-r²SCAN": 4.84, "HISS": 3.94, "r²SCAN": 2.28}, "barrier_on_the_curves_eV": {"r²SCAN": 0.02}, "Marcus's_barrier_eV": {"HSE06": 0.11, "DD-r²SCAN": 0.6, "HISS": 0.24, "r²SCAN": 0.0}, "emitted_light_eV": {"HSE06": 1.12, "DD-r²SCAN": 2.64, "HISS": 1.73, "r²SCAN": 0.29}, "its_width_at_0_K_eV": {"HSE06": 0.65, "DD-r²SCAN": 0.71, "HISS": 0.68}, "absorbed_light_that_frees_the_carrier_eV": {"HSE06": 5.58, "DD-r²SCAN": 7.49, "HISS": 6.58, "r²SCAN": 4.54}, "doubts_on_the_cross_section": "A point charge overstates the repulsion of so heavy or weakly screened a carrier.", "direct_multiphonon_cross_section_at_300_K_cm²": {"HSE06": "under 1e-24", "DD-r²SCAN": "under 1e-24", "HISS": "under 1e-24"}, "in_HSE06": {"coupling_eV_per_u½Å": 0.0082, "coupling_taken_at": "v_O–H_i(+2)", "Sommerfeld_factor_at_300_K": 9.7e-17}}, "agreement_between_methods": {"the_level_lies": {"in the gap's lower half": "HSE06, DD-r²SCAN, HISS and r²SCAN"}, "the_electron's_capture_is": {"inverted": "HSE06, DD-r²SCAN, HISS and r²SCAN"}, "the_hole's_capture_is": {"inverted": "HSE06, DD-r²SCAN, HISS and r²SCAN"}, "range_of_λ_among_the_hybrids_as_percent_of_its_mean": 8}, "atoms_in_HSE06": {"orbital_that_takes_the_carrier": "By Löwdin's projections at x = 0.4 and one k-point, which can make like atoms differ, it has 62% on Si2 (mostly s), 8% on O8 (mostly p), 8% on O7 (mostly p) and 7% on O6 (mostly p), and 1% on the half of the atoms that is furthest from the defect.", "bonds_and_near_distances_that_change_most_Å_from_+3_to_+2": ["Si1–Si2 5.087 → 5.382", "Si2–O8 1.549 → 1.627", "Si2–O6 1.538 → 1.612", "O7–Si2 1.559 → 1.633", "Si4–O7 1.673 → 1.621", "Si3–O6 1.647 → 1.599", "Si5–O8 1.658 → 1.611"], "shortest_distances_between_a_vacancy's_neighbours_Å": ["Si–Si 5.09 → 5.38 (3.06 in the perfect crystal)"], "columns": "atom | place at x = 0, in Å from the defect's middle | move to x = 1, in Å | moments at x = 0 and 1, in μB | Bader charges likewise", "nearest_atoms": ["Si1 | -0.39 0.48 -1.26 | 0.05 -0.02 0.03 | 0.00 0.00 | 3.32 3.31", "H1 | -1.65 0.32 0.63 | 0.49 -0.24 0.21 | 0.00 0.00 | 0.69 0.69", "O1 | -0.92 0.92 0.31 | 0.16 -0.06 0.07 | 0.00 0.00 | -1.54 -1.53", "O2 | -0.71 -1.05 -1.30 | 0.01 -0.02 0.05 | 0.00 0.00 | -1.66 -1.66", "O3 | 1.14 0.83 -1.41 | 0.04 -0.04 -0.07 | 0.00 0.00 | -1.65 -1.65", "O4 | -1.25 1.48 -2.40 | 0.00 -0.01 0.07 | 0.00 0.00 | -1.69 -1.69", "O5 | -3.30 -0.64 0.87 | -0.32 -0.10 0.09 | 0.00 0.00 | -1.66 -1.68", "Si2 | 2.14 -2.73 1.77 | -0.01 -0.36 0.21 | 0.00 0.59 | 3.28 2.55", "O6 | 0.89 -2.60 2.66 | -0.09 0.32 -0.25 | 0.00 0.07 | -1.66 -1.68", "O7 | 2.06 -3.23 0.30 | 0.10 0.00 0.05 | 0.00 0.07 | -1.64 -1.66", "O8 | 3.50 -2.22 2.33 | -0.07 0.01 0.10 | 0.00 0.08 | -1.65 -1.67", "Si3 | -0.56 -2.35 3.39 | 0.01 0.11 -0.12 | 0.00 0.01 | 3.36 3.35", "Si4 | 3.07 -4.40 -0.36 | 0.03 0.05 0.01 | 0.00 0.01 | 3.35 3.35", "Si5 | 4.61 -2.60 3.50 | -0.04 0.01 0.01 | 0.00 0.02 | 3.35 3.35"]}, "curves_in_HSE06": {"columns": "x | Q in u½Å | the cell's energy in eV above its own minimum, of v_O–H_i(+3) | of v_O–H_i(+2). Brackets mark a point that the curve leaves out, as one charge's electrons are changing their state there or before it, and a dash one that wasn't obtained.", "points": ["-0.88 | -4.37 | 2.598 | –", "-0.66 | -3.29 | 1.411 | –", "-0.46 | -2.27 | 0.626 | –", "-0.27 | -1.33 | 0.196 | (1.737)", "0.00 | 0.00 | 0.000 | (2.044)", "0.20 | 0.99 | 0.083 | 1.652", "0.40 | 1.99 | 0.300 | 1.051", "0.60 | 2.98 | 0.629 | 0.518", "0.80 | 3.98 | 1.095 | 0.141", "1.00 | 4.97 | 1.746 | 0.000", "1.20 | 5.97 | 2.632 | 0.162", "1.39 | 6.89 | 3.656 | 0.605", "1.59 | 7.88 | 4.979 | 1.391", "1.80 | 8.97 | 6.635 | 2.577"]}, "host_crystal": {"primitive_cell_Å": ["4.9192 0.0000 0.0000", "-2.4596 4.2602 0.0000", "0.0000 0.0000 5.4160"], "supercell_matrix": [[-2, 1, 0], [-2, -3, 0], [2, 1, 2]], "nearest_image_Å": 13, "means_over_directions_in_r²SCAN": {"optical_permittivity": 2.4, "static_permittivity": 4.5, "mean_longitudinal_optical_phonon_meV": 124}, "masses_of_one_band_and_valley_in_HSE06": {"electron": {"density_of_states": 0.49, "harmonic_mean": 0.49}, "hole": {"density_of_states": 4.2, "harmonic_mean": 3.0}}}, "notes_on_the_results": {"notes_with_values_in_HSE06_unless_they_name_another_method": ["v_O–H_i(+2) is never the lowest charge (a negative U), by at least 1.97 eV: +3 and +1 are equal at 1.23 eV from the valence band's edge.", "In the search for starts this pair at +3 and +2 lay above its separated parts at every Fermi level, so there it isn't bound, and would last only while they can't move.", "In HSE06, DD-r²SCAN, HISS and r²SCAN the charge correction of v_O–H_i(+3) is large or fits poorly, so the level is less sure.", "In HSE06, DD-r²SCAN and r²SCAN the level stops moving along the line before it reaches the conduction band. An excited state, which an extended curve may follow, or other motions could still take it there, so this doesn't show that electrons are captured slowly.", "In HSE06, DD-r²SCAN, HISS and r²SCAN the carrier changes its orbital on the defect between the minima. The curves keep to one orbital, so barriers beyond that change are less sure.", "A level that involves a strongly relaxed state can depend on the cell. "]}, "run_times": ["HSE06 relaxation and search for lower electronic states in our DFT code, 3 runs (144 atoms): 17 to 19 s each on one H100.", "HSE06 in our DFT code: both charges' relaxations, the points of both curves, and the searches for lower electronic states (144 atoms): 105 s on one H100.", "HSE06 relaxation of the perfect supercell, and band edges in the primitive cell, in our DFT code (144 atoms): 15 s on one H200.", "HSE06 electron–phonon couplings with the band edges in our DFT code (144 atoms): 113 s on one H100.", "DD-r²SCAN in our DFT code: both charges' relaxations, the points of both curves, and the searches for lower electronic states (144 atoms): 151 s on one H100.", "DD-r²SCAN relaxation of the perfect supercell, and band edges in the primitive cell, in our DFT code (144 atoms): 14 s on one H200.", "HISS in our DFT code: both charges' relaxations, the points of both curves, and the searches for lower electronic states (144 atoms): 150 s on one H100.", "HISS relaxation of the perfect supercell, and band edges in the primitive cell, in our DFT code (144 atoms): 24 s on one H200.", "r²SCAN in our DFT code: both charges' relaxations, the points of both curves, and the searches for lower electronic states (144 atoms): 503 s on 32 vCPUs (AMD EPYC 9755).", "r²SCAN relaxation of the perfect supercell, and band edges in the primitive cell, in our DFT code (144 atoms): 10 s on 32 vCPUs (AMD EPYC)."]}